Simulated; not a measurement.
{"formula": "WMnRu2", "space_group": "Fm-3m", "property": "magnetocrystalline anisotropy and orbital moments", "method": {"name": "r²SCAN with spin–orbit coupling, by second variation with a local stand-in for r²SCAN's exchange–correlation kernel in the spins' response", "program": "dft", "known_error": "We haven't tested its orbital moments against measurements."}, "notes": ["Orbital moments are means over a site's atoms, within atomic spheres, in second variation, and positive where parallel to the atom's spin.", "The finest k-mesh has 729 points, with 45 empty bands and a smearing of 0.1 eV.", "The remaining notes are on the crystal's structure and ground state.", "r²SCAN can give a metal moments that are too large, or that the real one lacks, and can choose the wrong order."], "values": {"anisotropy_constant_MJ_per_m3": null, "spin_magnetisation_T": 0.97, "orbital_moments_μB": {"spins along a": {"Mn": 0.017, "Ru": 0.011}}}, "structure": {"cell": {"a": 6.122}, "sites": [["W", "4a", 0, 0, 0], ["Mn", "4b", 0.5, 0.5, 0.5], ["Ru", "8c", 0.25, 0.25, 0.25]], "relaxed_in": "r²SCAN", "starting_structure": "a calculated one from the Alexandria database"}, "ground_state": {"method": "r²SCAN", "program": "dft", "energy_above_hull_meV_per_atom": 0, "magnetic_order": "ferromagnetic"}, "notes_on_the_results": {"notes": ["Spin–orbit coupling is added to the collinear state by second variation. In r²SCAN the spin moments within atomic spheres are Mn 3.87, Ru 0.42 μB.", "The crystal and its order are cubic, so to second order in the coupling no direction is favoured. The fourth-order constant that is left isn't calculated. In a metal it is usually some hundredths of a MJ/m³, but can be much more where an atom has a large orbital moment."]}, "run_times": {"this_property": ["r²SCAN single point with force-theorem magnetic anisotropy (4 atoms, 9×9×9 k-mesh, spin-polarised): 15 s on 4 vCPUs (Intel Xeon)."]}}